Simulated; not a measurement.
{"formula": "P3N5", "space_group": "C2/c", "property": "surface energy and band edges", "of": {"face": "(2 0 -1)", "termination": "half a plane of P, with P at 0.15 Å and N at 0.57 Å beneath it as cut"}, "method": {"name": "r²SCAN on a slab, with HSE06 for the band edges that are marked so", "program": "dft", "known_error": "In our tests on ten faces, ionisation energies were on average 0.4 eV off in HSE06 and 0.8 in r²SCAN, and up to 1.1 and 1.7 too low (MgO), and seven faces' affinities 0.3 and 0.4 eV off on average, and up to 0.9 and 1.2; the surface energy is untested."}, "notes": ["The band edges given are the crystal's own.", "Broken P–N bonds may be left dangling, and a face that rebonds can have a far lower energy and other band edges.", "The surface stress is rough: in our test on one face of a metal, it went from 0.8 to 1.9 N/m with the mesh and the thickness.", "The cut leaves half of one plane on each side, and a face that ends in a whole plane can have very different values.", "The cut breaks 12.4 P–N (1.56 to 1.71 Å) bonds per nm², for the two new faces together.", "The slab is bare and stoichiometric. A learned potential (PET-OMat) chose its cut and starting positions, from which r²SCAN relaxed it, with its middle held. A reconstruction may have been missed.", "The remaining notes are on the crystal's structure and ground state.", "A measured crystal that otherwise matches it is reported with a distortion to a lower symmetry, which the calculated one lacks.", "The gap in r²SCAN is typically 20 to 30% too narrow, by our tests."], "caution": "Some of these results are doubtful; see the notes after them.", "values": {"surface_energy_J_per_m2": 1.72, "ionisation_energy_eV": 6.59, "electron_affinity_eV": 2.44, "ionisation_energy_hse06_eV": 7.08, "electron_affinity_hse06_eV": 2.02, "work_function_eV": 6.49, "gap_at_face_eV": 0.0, "tensile_surface_stress_averaged_over_directions_N_per_m": -0.4, "outer_atoms_move_out_from_slab_middle_A": {"P": 0.11}}, "structure": {"cell": {"a": 8.132, "b": 5.862, "c": 9.183, "beta": 115.73}, "sites": [["P", "4e", 0, 0.4825, 0.25], ["P", "8f", 0.134, 0.2041, 0.0551], ["N", "4a", 0, 0, 0], ["N", "8f", 0.1315, 0.3612, 0.1914], ["N", "8f", 0.1448, 0.3554, 0.9001]], "relaxed_in": "r²SCAN", "starting_structure": "a measured one from the Crystallography Open Database", "slab": {"atoms": 160, "thickness_A": 20.3, "surface_cell": {"a": 5.86, "b": 16.55, "gamma": 90.0}}}, "ground_state": {"method": "r²SCAN", "program": "dft", "energy_above_hull_meV_per_atom": 0, "magnetic_order": "none"}, "notes_on_the_results": {"notes": ["Relaxing forms new N–N bonds of 1.09 Å.", "It moves N atoms by up to 2.9 Å, so the values are of a face that has rearranged, and may no longer end as it was cut.", "The face has states of its own at the Fermi level. Moments or a larger reconstruction could open a gap and lower the energy.", "HSE06 was run on a mesh that is coarse for a slab with no gap, so its band edges are less sure.", "The remaining notes are on the crystal's structure and ground state.", "The crystal's relaxation began in space group Cc with 16 atoms in the primitive cell, and ended within 0.03 Å of the higher symmetry of space group C2/c."]}, "run_times": {"this_property": ["The learned potential PET-OMat, first guess at the structure, which DFT may not use (16 atoms): 14 s on 4 vCPUs (AMD EPYC).", "The learned potential PET-OMat, screening and relaxations of candidate slabs, 3 runs (at most 128 atoms): from 3.1 min (1 face) to 14 min (13 faces) on 16 vCPUs, summing to 25 min.", "r²SCAN relaxation in a fixed cell, 7 runs (cell with vacuum): from 19 s (48 atoms, 6 k-points, 5 steps) to 9.9 min (160 atoms, 21 k-points, 13 steps) on 16 vCPUs (AMD EPYC), summing to 18 min.", "r²SCAN single point, 9 runs: from 10 s (48 atoms, 6 k-points, cell with vacuum) to 6.6 min (160 atoms, 40 k-points, cell with vacuum) on 16 vCPUs (AMD EPYC), summing to 15 min.", "r²SCAN single point, 3 runs: from 15 s (16 atoms, 72 k-points) to 27 s (48 atoms, 6 k-points, cell with vacuum) on 4 vCPUs (AMD EPYC), summing to 60 s.", "r²SCAN single point with band energies, 3 runs (cell with vacuum): from 52 s (80 atoms, 12 k-points, bands at 18 k-points) to 9.9 min (160 atoms, 40 k-points, bands at 22 k-points) on 16 vCPUs (AMD EPYC), summing to 12 min.", "r²SCAN single point with band energies, 2 runs (16 atoms, bands at 1 k-point): 9 s (48 k-points) and 11 s (30 k-points) on 4 vCPUs (AMD EPYC).", "HSE06 single point with band energies (16 atoms, 30 k-points, bands at 2 k-points): 14 s on 16 vCPUs (AMD EPYC).", "HSE06 single point, 3 runs (cell with vacuum): from 42 s (48 atoms, 6 k-points) to 7.2 min (96 atoms, 8 k-points) on 16 vCPUs (AMD EPYC), summing to 9.1 min.", "Together these used 21 vCPU-hours.", "These runs were for 3 cuts of its faces together."]}}